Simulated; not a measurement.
{"formula": "Y2CoAl4Ge2", "space_group": "I4/mmm", "property": "relaxed structure and formation energy", "method": {"name": "r²SCAN", "program": "dft", "known_error": "On alloys and other crystals with few anions or none in our tests, it missed measured formation enthalpies by 0.05 eV per atom and volumes by 1.5% on average. Its competing phases and elements may have used one too. Put on one zero, their energies agreed within 0.13 meV per atom in nine of ten, but about one magnetic run in fifty ended in another state."}, "notes": ["A learned potential took the relaxation's first steps, and DFT finished it. No distortion of lower symmetry was looked for, except any that an order of spins or orbitals brings, so the crystal may be unstable against one.", "The hull is built from a list of measured and predicted phases of these elements, in the same method. Most of those were relaxed by a learned potential and then loosely by DFT, which in a few left the potential's cell as it was.", "In our tests the cohesive energies of 22 transition metals missed by 0.4 eV per atom on average, and a compound carries its elements' errors in proportion.", "The states at the Fermi level are averaged over about 0.1 eV.", "The formation energy is relative to hcp Y (ferromagnetic in r²SCAN, unlike the real metal; the moments lower that metal by about 40 meV per Y atom), ferromagnetic fcc Co (lower in r²SCAN than its usual form), fcc Al and diamond Ge.", "Our list of phases has no other structure of this formula, so none was compared.", "r²SCAN puts the magnetic metals Cr, Fe and Co too low in energy beside many of their compounds, so one that has been made can seem unstable, most of all where that element is among its competing phases. In our tests, the formation energies of CoSb, Co₂P, Zr₂Co, HfCo₂, FeGe, FeSi and Cr₃Si lay about 0.1 to 0.2 eV per atom above measured ones, but those of Pt's alloys with Cr or Fe (CrPt₃, FePt, FePt₃ and Fe₃Pt) lay about as far below."], "structure": {"cell": {"a": 4.114, "c": 19.446}, "sites": [["Y", "4e", 0, 0, 0.1841], ["Co", "2a", 0, 0, 0], ["Al", "8g", 0, 0.5, 0.0653], ["Ge", "4e", 0, 0, 0.3374]], "relaxed_in": "r²SCAN", "before_relaxation": {"source": "a calculated one, made by putting other elements into a structure from the Materials Project or the Crystallography Open Database and relaxing it with the learned potential PET-OMat", "space_group": "I4/mmm", "cell": {"a": 4.129, "c": 19.565}, "sites": [["Y", "4e", 0, 0, 0.1847], ["Co", "2a", 0, 0, 0], ["Al", "8g", 0, 0.5, 0.0658], ["Ge", "4e", 0, 0, 0.3367]]}}, "values": {"formation_energy_eV_per_atom": -0.683, "energy_above_hull_meV_per_atom": 0, "cohesive_energy_eV_per_atom": 4.58, "band_gap_eV": 0.0, "states_at_fermi_level_per_eV_per_atom": 0.2, "unenhanced_sommerfeld_coefficient_mJ_per_K2_per_mol_of_atoms": 0.47, "density_g_per_cm3": 4.94, "volume_Å3_per_atom": 18.28, "magnetic_order": "none", "dimensions_of_bonding": 3, "is_polar": false, "nearest_neighbours_Å": {"Co–Al": 2.42, "Al–Ge": 2.8, "Y–Ge": 2.94}, "neighbours": {"Y": "5 Ge (4 at 2.94 and 1 at 2.98 Å) and 4 Al at 3.09 Å", "Co": "8 Al at 2.42 Å [cube]", "Al": "2 Co at 2.42 Å, 5 Al (1 at 2.54 and 4 at 2.91 Å), 2 Ge at 2.80 Å and 2 Y at 3.09 Å", "Ge": "4 Al at 2.80 Å and 5 Y (4 at 2.94 and 1 at 2.98 Å)"}, "shortest_distances_of_other_pairs_Å": {"Y–Co": 3.58, "Y–Y": 3.88}, "lowest_mixture_of_other_formulas": [{"formula": "YAlGe", "space_group": "Cmcm", "share_of_atoms": 0.5, "formation_energy_eV_per_atom": -0.724, "structure_is_from": "the Materials Project"}, {"formula": "Co2Al5", "space_group": "P6_3/mmc", "share_of_atoms": 0.389, "formation_energy_eV_per_atom": -0.408, "structure_is_from": "the Materials Project"}, {"formula": "YGe", "space_group": "Cmcm", "share_of_atoms": 0.111, "formation_energy_eV_per_atom": -0.977, "structure_is_from": "the Materials Project"}], "energy_above_that_mixture_meV_per_atom": -53}, "notes_on_the_results": {"notes": ["The relaxed crystal is itself among the listed phases, one built by analogy with a form of Gd₂CoAl₄Ge₂.", "No lower state came from starting with parallel or opposed spins."]}, "run_times": {"relaxation_and_ground_state": ["r²SCAN single point, 8 runs: from 8 s (9 atoms, 200 k-points, light settings) to 24 s (18 atoms, 100 k-points, spin-polarised, light settings) on 4 vCPUs, summing to 1.8 min.", "r²SCAN single point, 2 runs (18 atoms, 100 k-points, spin-polarised, light settings): 13 to 16 s each on 16 vCPUs (AMD EPYC).", "r²SCAN relaxation (9 atoms, 243 k-points, 4 steps): 17 s on 4 vCPUs (AMD EPYC).", "r²SCAN relaxation (9 atoms, 576 k-points, 4 steps): 12 s on 16 vCPUs (AMD EPYC).", "r²SCAN single point with band energies (9 atoms, 256 k-points, bands at 157 k-points): 6 s on 16 vCPUs (AMD EPYC).", "Together these used 21 vCPU-minutes."]}}